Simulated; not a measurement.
{"title": "A matched pair for the selective deposition of Ru: Ru(EtCp)₂, with aniline as the inhibitor, on oxidised Cu and on SiOCH", "precursor": "Ru(EtCp)₂ [bis(ethylcyclopentadienyl)ruthenium]", "inhibitor": "aniline", "co-reactant": "H₂ [hydrogen]", "series": ["Selective deposition: Ru(EtCp)₂ [bis(ethylcyclopentadienyl)ruthenium], after aniline, on two surfaces. The first is each member in turn, and the second is methylated amorphous SiO₂ (a model of SiOCH), with 2.8 Si–CH₃ and 1.4 OH per nm²", "Selective deposition: Ru(EtCp)₂ [bis(ethylcyclopentadienyl)ruthenium], after each inhibitor, on two surfaces. The first is Cu₂O(100) with 5.6 bridging OH per nm² (a model of copper's native oxide), and the second is methylated amorphous SiO₂ (a model of SiOCH), with 2.8 Si–CH₃ and 1.4 OH per nm²"], "method": "Plane-wave PAW DFT, on periodic slabs. Learned potentials quenched any glass and proposed the poses and paths, and r²SCAN+rVV10 refined the lowest, so it gives the structures, bond lengths and charges. The other functionals' energies are single points on those structures, with hybrids only where the slab has a gap. A lower pose or path may exist, and only a few sorts of first reaction were searched. On a layer those were up to three sorts at what is left of the surface, and one attack on the inhibitor.", "known_errors": "Such calculations failed our test of whether they predict a measured selectivity. A kinetic rule, which we fixed beforehand, turned their energies into a call of growth on one surface, on the other, or with no selectivity. It was right for 22 of 50 published cases (44%), where always saying “no selectivity” is right for 25. Of the 25 selective cases it got 6 and had 3 backwards, and it called 9 of the other 25 selective. Where all the functionals agreed it was right for 19 of 38. On 24 further cases it got 11, as does that same guess. This tests the slabs, the energies and that rule together, and says nothing of any one energy's accuracy. The simpler comparisons of rates that are given here weren't tested themselves, and neither they nor the methods' agreement should be read as a forecast of whether or where a film grows. Each surface is one small, ideal patch, which is taken to stay as it is. A rate is that of the most reactive site that was found, however scarce, so a face with few such sites can seem as reactive as one with many. Steps, grain boundaries, dirt, later reactions, the precursor's decomposition in the gas and the growth of nuclei are left out, so a ratio of first steps' rates isn't a film's selectivity. This method's transition states missed our check against measurements: r²SCAN+rVV10 put 18 of 19, mostly of small molecules on silicon and metals, lower against the gas than experiments do, and was off by 0.38 eV on average (76% of their mean size, or 3.7 decades in a rate at 250 °C), and rev-vdW-DF2 by 0.30 eV (59%). A second check judged r²SCAN+rVV10's mean errors by pass marks that we fixed beforehand. Its measurements are mostly of small molecules, and its desorptions mostly of weakly bound ones, near 200 K. The 55 free-energy barriers to desorption from metals were 22% off, mostly too high, which passes, but is no better than guessing one value for all (rev-vdW-DF2 was 30% off, mostly too low, and misses). Without Au and Ag r²SCAN+rVV10's error is 32%, which would miss. The 31 on bare oxides and graphite were 18% off, which passes (rev-vdW-DF2 was 29% off, and misses). The 20 prefactors of desorption were 1.5 decades off, mostly too high, which only just passes, but is no better than guessing one value for all. The 16 free-energy barriers to a first reaction on metals were 26% off, mostly too low, which misses (rev-vdW-DF2 was 26% off, mostly too low, and misses). The 14 free-energy barriers to a layer's decomposition on metals were 51% off, mostly too high, which misses, and is no better than guessing one value for all (rev-vdW-DF2 was 50% off, and misses). The worst was four times too high, in a perfect layer that left its fragments no free site, and 3 more layers gave no value. The 10 chances that a precursor reacts at a collision were 4.2 decades off, too high in 8, which misses, and is no better than guessing one value for all (rev-vdW-DF2 was 4.0 decades off, too high in 8, and misses). About half of those references are our estimates from the dose that saturates a face, whereas the calculation is for its best site. The 12 chances that H₂ or CH₄ reacts at a collision with a metal were 1.6 decades off, too high in 12, which passes (rev-vdW-DF2 was 1.0 decades off, too high in 10, and passes). The 43 full layers' densities were 27% off, which misses. On metals the outcome was right for 42 of 43 molecules that react on heating, and 18 of 27 that leave whole, which misses. Another 5 of its slowest cases hadn't ended. No rate was checked for a precursor of Mo, Ru or Hf, on a native oxide, or for any precursor on a layer. The SiOCH slab may not be in its lowest form. ", "definitions": "Energies are electronic ones, in eV, with no zero-point term. A binding energy, a top and a reaction energy count from the surface and the molecule apart, and are negative where they lie lower. A reaction's top is its highest saddle, or what stands in for one, and its products may lie higher still. Its barrier is that top above the whole molecule's bound state, as it's given. No barrier was searched between that state and the gas or a path's start, so the desorption barrier is taken as the binding's size. A reaction's values are those of the site where its path was followed, and its product may lie lower at another. A table of the fastest reaction's rates takes each method's own fastest at each temperature. But on a layer each reaction's way in from the gas was followed too, and gives the top where it's the harder step. A layer's loss counts from the intact layer, with any co-reactant apart. It's that of one of the better-held molecules, so a weaker one may go sooner, and the last ones later. A method that has no value for it is given r²SCAN+rVV10's in the fates. Those and the uptakes are a freshly dosed layer's, before any co-reactant. A star marks what is bound to the surface, and ·H a molecule or ligand that has taken up a hydrogen.", "rates": {"about": "Rates are by transition-state theory, from each named method's energies on r²SCAN+rVV10's structures, with a value for each temperature. The spread is the range of the methods' logarithms. rev-vdW-DF2 and optB88-vdW are close kin, so their agreement shows little. Gases are ideal, with their translation, rigid rotation, symmetry number and spin. Calculated vibrations are r²SCAN+rVV10's harmonic ones, of the whole molecule and of the surface's light atoms that it engages. A small imaginary one counts as real, and any under 50 cm⁻¹ is raised to that. Estimated vibrations come from a rule of ours, which turns a gas's rigid motions into soft vibrations and is fitted to calculated ones, so their prefactors are only typical ones. On 919 calculated states, most of them outside that fit, it misses the free energy's thermal part by 12% on average (about 13-fold in a rate at 280 °C), and by far more with bulky ligands, so it's shifted to match a like calculated state where there is one. For a bulky precursor that is bonded or reacting on an insulator's layer, that shift instead comes from fits of ours to how tightly its structure is held, made on about 4,000 calculated states. With each face left out in turn, they miss those states' thermal part by 5% on average (about threefold in a rate at 250 °C). They're less sure in the most crowded states, and at a top that is no saddle. Every site is taken to cover 0.2 nm², to match the calculated one, to ignore its neighbours and to trap each molecule that strikes it while it's empty. Desorption follows from that by detailed balance. “At once” marks a constant over kT/h, about 10¹³ s⁻¹, where this theory fails and no spread is given. A reaction's rate is how fast an unreacted site is converted for good, if that were its only reaction. A product can fall back until its by-product leaves, or until a further step uses it up, which is assumed to take a second. Only the time that a site spends unreacted is counted, so a rate can exceed that step's. A layer's group that leaves as a molecule counts as lost only once it's in the gas. The rate includes the wait for a molecule, so it can't exceed the collisions, and methods that all reach that limit may still differ on the barrier. Tunnelling, other conformers and a weakly bound molecule's free gliding are left out, so the spread isn't the whole error. These are single steps on an ideal face, and not rates of growth.", "celsius": [150, 250, 350], "pressures_Pa": {"precursor": 10, "inhibitor": 100, "co-reactant": 100}}, "surfaces": {"oxidised Cu": {"is": "Cu₂O(100) with 5.6 bridging OH per nm² (a model of copper's native oxide)", "note": "A real native oxide is disordered, can have Cu(II) at its top, and has the metal beneath it. This slab has none of those, and no Cu that lacks a bond.", "slab's_band_edges_from_the_vacuum_eV": {"r²SCAN+rVV10": {"highest_filled": -4.16, "lowest_empty": -3.0}, "HSE06-D3(BJ)": {"highest_filled": -4.9, "lowest_empty": -2.51}}}, "SiOCH": {"is": "methylated amorphous SiO₂ (a model of SiOCH), with 2.8 Si–CH₃ and 1.4 OH per nm²", "note": "This is one patch of 1.5 nm² of one glass, whose sites differ from each other and from other patches'. It has strained small rings, and hollows about 5 Å deep. Its methyls are all on top, where a real low-k film also has them inside, and often pores.", "slab's_band_edges_from_the_vacuum_eV": {"r²SCAN+rVV10": {"highest_filled": -7.73, "lowest_empty": -1.43}, "HSE06-D3(BJ)": {"highest_filled": -8.57, "lowest_empty": -1.24}}}}, "precursor_on_the_clean_surfaces": {"oxidised Cu": {"whole_molecule": {"held_by": "no bond or hydrogen bond, going by distances", "shortest_distances_Å": {"its H to the face's Cu": 2.47}, "bader_charge_of_the_bound_molecule_e": 0.0, "binding_energy_eV": {"r²SCAN+rVV10": -1.11, "rev-vdW-DF2": -0.87, "optB88-vdW": -1.17, "HSE06-D3(BJ)": -1.25, "spread": "0.38 eV (34%)"}, "vibrations": "calculated", "desorption": {"log10_prefactor_per_second_at_250_C": 17.7, "log10_rate_constant_per_second": {"r²SCAN+rVV10": [5.6, 8.0, 9.5], "rev-vdW-DF2": [8.5, 10.3, 11.5], "optB88-vdW": [5.0, 7.4, 9.1], "HSE06-D3(BJ)": [4.0, 6.6, 8.4], "spread": [4.5, 3.7, 3.1]}}}, "fastest_reaction_by_r²SCAN+rVV10_at_250_C": {"equation": "Ru(EtCp)₂ → C₁₄H₁₇Ru* + H*, by C–H scission, and then H₂O leaves to the gas, taking the face's OH with it", "doubts": ["Some of these results are doubtful; see the notes after them."], "sort": "scission of one of its C–H bonds", "lengths_at_its_top_Å": {"C–H, parting": 1.35, "H–O, forming": 1.3, "C–Cu, forming": 1.96}, "reaction_energy_with_the_by_product_in_the_gas_eV": {"r²SCAN+rVV10": -0.49, "rev-vdW-DF2": -0.3, "optB88-vdW": -0.46, "HSE06-D3(BJ)": -0.64, "spread": "0.34 eV (69%)"}, "desorption_barrier_of_the_by_product_eV": {"r²SCAN+rVV10": 0.57, "rev-vdW-DF2": 0.44, "optB88-vdW": 0.49, "HSE06-D3(BJ)": 0.45, "spread": "0.13 eV (23%)"}, "vibrations": "calculated", "log10_prefactor_per_second_at_250_C": 13.5, "notes_on_the_results": {"doubts": ["Its by-product was taken away and the rest relaxed. A short scan of any bond that held it met nothing harder than the reaction itself, but no saddle was searched for, so the rate is an upper limit.", "Its reaction energy is that of a lower form of the product, to which no way was calculated."]}}, "other_reactions": [{"equation": "O–H* + Ru(EtCp)₂ → O–Ru(EtCp)* + EtCpH", "r²SCAN+rVV10": {"reaction_energy_with_the_by_product_in_the_gas_eV": 1.41, "the_same_with_the_product_settled_to_a_lower_form_which_the_rates_do_not_use_eV": 1.22}}, {"equation": "Ru(EtCp)₂ → Ru(EtCp)* + EtCp*", "doubts": ["Some of these results are doubtful; see the notes after them."], "r²SCAN+rVV10": {"reaction_energy_eV": 1.58}, "notes_on_the_results": {"doubts": ["At 250 °C its product mostly falls back.", "Its saddle is very loose, or another motion's."]}}]}, "SiOCH": {"cell": "1.45 nm², 109 atoms before the gas, 1×1 k-points and 540 eV", "whole_molecule": {"held_by": "no bond or hydrogen bond, going by distances", "shortest_distances_Å": {"its C to the face's H": 2.1}, "bader_charge_of_the_bound_molecule_e": 0.03, "binding_energy_eV": {"r²SCAN+rVV10": -0.84, "rev-vdW-DF2": -0.77, "optB88-vdW": -1.1, "HSE06-D3(BJ)": -0.97, "ωB97M-V": -0.9, "spread": "0.33 eV (39%)"}, "vibrations": "calculated", "desorption": {"log10_prefactor_per_second_at_250_C": 17.3, "log10_rate_constant_per_second": {"r²SCAN+rVV10": [8.6, 10.3, 11.4], "rev-vdW-DF2": [9.3, 10.9, 11.9], "optB88-vdW": [5.5, 7.8, 9.3], "HSE06-D3(BJ)": [7.0, 9.0, 10.3], "ωB97M-V": [7.8, 10.8]}}}, "fastest_reaction_by_r²SCAN+rVV10_at_250_C": {"equation": "O–H* + Ru(EtCp)₂ → O–Ru(EtCp)* + EtCpH", "doubts": ["Some of these results are doubtful; see the notes after them."], "sort": "exchange of its EtCp with the face's O–H", "lengths_at_its_top_Å": {"O–H, parting": 1.24, "H–C, forming": 1.35, "Ru–O, forming": 2.17}, "reaction_energy_with_the_by_product_in_the_gas_eV": {"r²SCAN+rVV10": 1.98, "rev-vdW-DF2": 1.89, "optB88-vdW": 1.57, "HSE06-D3(BJ)": 1.96, "ωB97M-V": 2.02, "spread": "0.45 eV (23%)"}, "desorption_barrier_of_the_by_product_eV": {"r²SCAN+rVV10": 1.73, "rev-vdW-DF2": 1.62, "optB88-vdW": 1.71, "HSE06-D3(BJ)": 1.57, "ωB97M-V": 1.57, "spread": "0.16 eV (9%)"}, "vibrations": "calculated", "log10_prefactor_per_second_at_250_C": 12.2, "notes_on_the_results": {"doubts": ["A stretch of its way has no located saddle, and a higher one may lie there."]}}}}, "inhibitor_on_the_clean_surfaces": {"oxidised Cu": {"whole_molecule": {"held_by": "1 hydrogen bond between its N and the face's H and 1 hydrogen bond between its H and the face's O", "shortest_distances_Å": {"its N to the face's H": 1.93, "its H to the face's O": 2.15}, "bader_charge_of_the_bound_molecule_e": 0.03, "binding_energy_eV": {"r²SCAN+rVV10": -0.91, "rev-vdW-DF2": -0.76, "optB88-vdW": -0.91, "HSE06-D3(BJ)": -0.97, "spread": "0.21 eV (23%)"}, "vibrations": "calculated", "desorption": {"log10_prefactor_per_second_at_250_C": 17.4, "log10_rate_constant_per_second": {"r²SCAN+rVV10": [7.9, 9.7, 10.9], "rev-vdW-DF2": [11.1, 12.1], "optB88-vdW": [7.9, 9.7, 10.9], "HSE06-D3(BJ)": [7.2, 9.1, 10.5]}}}, "fastest_reaction_by_r²SCAN+rVV10_at_250_C": {"equation": "OH* + aniline → NHPh* + H₂O", "sort": "condensation of its N–H with the face's O–H group", "lengths_at_its_top_Å": {"N–H, parting": 1.35, "H–O, forming": 1.15, "Cu–N, forming": 1.93}, "reaction_energy_with_the_by_product_in_the_gas_eV": {"r²SCAN+rVV10": -0.31, "rev-vdW-DF2": -0.23, "optB88-vdW": -0.32, "HSE06-D3(BJ)": -0.48, "spread": "0.25 eV (81%)"}, "desorption_barrier_of_the_by_product_eV": {"r²SCAN+rVV10": 0.61, "rev-vdW-DF2": 0.49, "optB88-vdW": 0.53, "HSE06-D3(BJ)": 0.52, "spread": "0.12 eV (20%)"}, "vibrations": "calculated", "log10_prefactor_per_second_at_250_C": 12.3}, "other_reactions": [{"equation": "aniline → NHPh* + H*, by N–H scission", "notes_on_the_results": {"doubts": ["At 250 °C its product mostly falls back."]}}]}, "SiOCH": {"cell": "1.45 nm², 109 atoms before the gas, 1×1 k-points and 540 eV", "whole_molecule": {"held_by": "1 hydrogen bond between its N and the face's H and 1 hydrogen bond between its H and the face's O", "shortest_distances_Å": {"its N to the face's H": 1.87, "its H to the face's O": 2.24}, "bader_charge_of_the_bound_molecule_e": 0.06, "binding_energy_eV": {"r²SCAN+rVV10": -0.93, "rev-vdW-DF2": -0.91, "optB88-vdW": -1.13, "HSE06-D3(BJ)": -1.05, "ωB97M-V": -0.98, "spread": "0.22 eV (24%)"}, "vibrations": "calculated", "desorption": {"log10_prefactor_per_second_at_250_C": 17.6, "log10_rate_constant_per_second": {"r²SCAN+rVV10": [7.8, 9.7, 10.9], "rev-vdW-DF2": [8.1, 9.9, 11.1], "optB88-vdW": [5.4, 7.8, 9.3], "HSE06-D3(BJ)": [6.3, 8.5, 9.9], "ωB97M-V": [7.2, 9.2, 10.5], "spread": [2.7, 2.1, 1.8]}}}, "fastest_reaction_by_r²SCAN+rVV10_at_250_C": {"equation": "aniline → NHPh* + H*, by N–H scission, opening one of the face's Si–O bonds", "doubts": ["Some of these results are doubtful; see the notes after them."], "sort": "scission of its N–H bond", "lengths_at_its_top_Å": {"N–H, parting": 1.48, "O–Si, parting": 1.95, "H–O, forming": 1.08, "N–Si, forming": 1.84}, "bader_charge_of_the_gas's_atoms_at_its_end_e": -0.11, "vibrations": "calculated", "log10_prefactor_per_second_at_250_C": 12.2, "notes_on_the_results": {"doubts": ["By r²SCAN+rVV10 at 250 °C its product mostly falls back, so its rate rests on the assumed further step, and would be higher if that is quicker."]}}, "other_reactions": [{"equation": "OH* + aniline → NHPh* + H₂O", "r²SCAN+rVV10": {"reaction_energy_with_the_by_product_in_the_gas_eV": 0.24}}]}}, "inhibitor_layers": {"oxidised Cu": {"form": "a layer of C₆H₆N from aniline, held by N–Cu bonds, in place of some of the face's OH (aniline + OH* → C₆H₆N* + H₂O)", "molecules_in_the_cell": 6, "molecules_per_nm2": 4.2, "height_Å": 4.6, "bonds_to_the_face": {"N–Cu": {"for_each_molecule": 2.0, "mean_Å": 1.89}}, "share_of_the_face_hidden_from_above": 0.95, "widest_opening_from_above_Å": 1.1, "widest_opening_with_one_missing_Å": 2.6, "face's_protons_left_in_the_cell": {"O–H": 2}, "energy_of_adding_the_first_eV": {"r²SCAN+rVV10": -0.31, "rev-vdW-DF2": -0.23, "optB88-vdW": -0.31, "HSE06-D3(BJ)": -0.48, "spread": "0.25 eV (81%)"}, "loss_by_heat": {"equation": "C₆H₆N* + H* → aniline", "doubts": ["The step C₆H₆N* + H* → aniline uses up a cell's 2 remaining acidic H, so by itself it can take at most 2 of its 6 molecules, and only thins the layer.", "Some of these results are doubtful; see the notes after them."], "note": "In r²SCAN+rVV10 its top is crossed far faster than this, and the rate is set by the escape of what leaves.", "reaction_energy_with_the_by_product_adsorbed_eV": {"r²SCAN+rVV10": 1.37, "rev-vdW-DF2": 1.28, "optB88-vdW": 1.32, "HSE06-D3(BJ)": 2.01, "spread": "0.73 eV (53%)"}, "reaction_energy_with_the_by_product_in_the_gas_eV": {"r²SCAN+rVV10": 3.2, "rev-vdW-DF2": 2.89, "optB88-vdW": 3.17, "HSE06-D3(BJ)": 4.08, "spread": "1.19 eV (37%)"}, "vibrations": "calculated", "log10_rate_per_molecule_per_second": {"r²SCAN+rVV10": [-18.6, -11.4, -6.6], "rev-vdW-DF2": [-14.9, -8.5, -4.2], "optB88-vdW": [-18.2, -11.1, -6.4], "HSE06-D3(BJ)": [-29.0, -19.9, -13.8], "spread": [14.1, 11.4]}, "notes_on_the_results": {"doubts": ["A stretch of its way has no located saddle, and a higher one may lie there."]}}, "loss_by_H₂": {"equation": "C₆H₆N* + H₂ → aniline + H*", "doubts": ["Some of these results are doubtful; see the notes after them."], "reaction_energy_with_the_by_product_in_the_gas_eV": {"r²SCAN+rVV10": 0.62, "rev-vdW-DF2": 0.53, "optB88-vdW": 0.8, "HSE06-D3(BJ)": 0.71, "spread": "0.27 eV (44%)"}, "vibrations": "calculated", "log10_rate_per_molecule_per_second": {"r²SCAN+rVV10": [-14.5, -10.9, -8.4], "rev-vdW-DF2": [-14.1, -10.6, -8.2], "optB88-vdW": [-14.4, -10.8, -8.4], "HSE06-D3(BJ)": [-15.4, -9.1]}, "notes_on_the_results": {"doubts": ["Another proposed path, which might be lower, came to nothing in DFT.", "A stretch of its way has no located saddle, and a higher one may lie there.", "This is of H₂'s binding. No bound state of the whole molecule was found."]}}}, "SiOCH": {"form": "a layer of C₆H₆N and H from aniline, held by N–Si bonds, in which each molecule has opened one of the face's own bonds (aniline → C₆H₆N* + H*)", "doubts": ["Some of these results are doubtful; see the notes after them."], "height_Å": 5.3, "bonds_to_the_face": {"N–Si": {"for_each_molecule": 1.0, "mean_Å": 1.73}}, "hydrogen_bonds": {"the face's O–H to its N": {"for_each_molecule": 0.2, "mean_Å": 1.81}}, "share_of_the_face_hidden_from_above": 0.88, "widest_opening_from_above_Å": 2.2, "widest_opening_with_one_missing_Å": 3.1, "face's_protons_left_in_the_cell": {"O–H": 8}, "energy_of_adding_the_first_eV": {"r²SCAN+rVV10": -0.95, "rev-vdW-DF2": -0.88, "optB88-vdW": -1.04, "HSE06-D3(BJ)": -1.04, "ωB97M-V": -0.98, "spread": "0.16 eV (17%)"}, "notes_on_the_results": {"doubts": ["By r²SCAN+rVV10 this form wouldn't be taken up in 100 s at 100 Pa and then stay for a second, between 100 and 300 °C, so the layer may not form.", "Its first molecule's energy is -0.95 eV in r²SCAN+rVV10, where the separate calculation of its reactions on the clean face gave -0.54, at another site or in another pose or cell.", "The layer with a hole lies 0.5 eV above the best packing of as many molecules, and one of its face's atoms is 3.3 Å from its place on the clean face. So the hole may be more reactive than a site that was never filled."]}}}, "precursor_on_a_full_layer": {"oxidised Cu": {"not_searched": ["The clean face's reaction Ru(EtCp)₂ → Ru(EtCp)* + EtCp* wasn't searched here.", "The clean face's reaction O–H* + Ru(EtCp)₂ → O–Ru(EtCp)* + EtCpH wasn't searched here."], "whole_molecule": {"held_by": "no bond or hydrogen bond, going by distances", "shortest_distances_Å": {"its H to an inhibitor's H": 2.2}, "height_of_its_Ru_above_the_undisturbed_layer's_highest_heavy_atom_Å": 3.0, "bader_charge_of_the_bound_molecule_e": 0.0, "binding_energy_eV": {"r²SCAN+rVV10": -0.7, "rev-vdW-DF2": -0.61, "optB88-vdW": -0.92, "HSE06-D3(BJ)": -0.74, "spread": "0.31 eV (44%)"}, "vibrations": "estimated", "desorption": {"log10_prefactor_per_second_at_250_C": 18.2, "log10_rate_constant_per_second": {"r²SCAN+rVV10": [11.2, 12.6, "at once"], "rev-vdW-DF2": [12.3, "at once", "at once"], "optB88-vdW": [8.7, 10.5], "HSE06-D3(BJ)": [10.8, 12.2, "at once"]}}}}, "SiOCH": "It wasn't calculated, since this layer isn't shown to stay at any of these temperatures, by any of the methods."}, "precursor_on_a_layer_with_one_molecule_missing": {"oxidised Cu": {"not_searched": ["The clean face's reaction Ru(EtCp)₂ → Ru(EtCp)* + EtCp* wasn't searched here.", "The clean face's reaction O–H* + Ru(EtCp)₂ → O–Ru(EtCp)* + EtCpH wasn't searched here."], "whole_molecule": {"held_by": "no bond or hydrogen bond, going by distances", "shortest_distances_Å": {"its Ru to an inhibitor's H": 2.79}, "height_of_its_Ru_above_the_undisturbed_layer's_highest_heavy_atom_Å": 1.4, "bader_charge_of_the_bound_molecule_e": 0.02, "binding_energy_eV": {"r²SCAN+rVV10": -0.81, "rev-vdW-DF2": -0.69, "optB88-vdW": -1.0, "HSE06-D3(BJ)": -0.85, "spread": "0.31 eV (38%)"}, "vibrations": "estimated", "desorption": {"log10_prefactor_per_second_at_250_C": 18.2, "log10_rate_constant_per_second": {"r²SCAN+rVV10": [9.9, 11.5, 12.6], "rev-vdW-DF2": [11.4, 12.7, "at once"], "optB88-vdW": [7.7, 9.7, 11.1], "HSE06-D3(BJ)": [9.4, 11.1, 12.3], "spread": [3.7, 3.0, null]}}}, "fastest_reaction_by_r²SCAN+rVV10_at_250_C": {"equation": "Ru(EtCp)₂ → C₁₄H₁₇Ru* + H*, by C–H scission, and then H₂O leaves to the gas", "doubts": ["Some of these results are doubtful; see the notes after them."], "sort": "scission of one of its C–H bonds", "lengths_at_its_top_Å": {"C–H, parting": 1.38, "H–O, forming": 1.3, "C–Cu, forming": 1.94}, "reaction_energy_with_the_by_product_in_the_gas_eV": {"rev-vdW-DF2": 1.53, "optB88-vdW": 1.25, "HSE06-D3(BJ)": 1.46}, "desorption_barrier_of_the_by_product_eV": {"rev-vdW-DF2": 0.95, "optB88-vdW": 1.01, "HSE06-D3(BJ)": 1.16}, "vibrations": "calculated and estimated", "log10_prefactor_per_second_at_250_C": 12.5, "notes_on_the_results": {"doubts": ["Its saddle wasn't followed down to the reactants and the products."]}}}, "SiOCH": "It wasn't calculated, since this layer isn't shown to stay at any of these temperatures, by any of the methods."}, "comparison": {"about": "These are calculated steps on ideal slabs, and no forecast of whether or where a film grows, even where the methods agree. A rule that we built on such steps called 22 of 50 published cases of selective deposition rightly (44%), where always saying “no selectivity” gets 25. What follows comes from the same states as the rates above. The precursor's uptake is how often an empty site gains it for at least a second. Where the bound molecule stays that long, every collision is assumed to count, less any that a calculated saddle before that state turns back. Otherwise it's the collisions times the chance of its likeliest reaction that leaves its central atom there. It has a range where a product can fall back or carry that atom off, or where the whole molecule, if it ignored its neighbours, would fill most sites but leaves within a second, as the further step that uses that state up takes a second or no time. Where r²SCAN+rVV10 has a by-product leave within that second, its calculated exit is the further step, and gives no range. By our own criterion the inhibitor stays where a lone molecule takes the layer's form within 100 s at 100 Pa, and then can't return to the gas within a second. A form that loses an H to a metal, or an acidic one to a bare metallic nitride's N or a metal's adsorbed O (whose hop to the metal is assumed), stays instead unless it's over 0.2 eV uphill in free energy, with that H adsorbed or gone as H₂ at 0.1 Pa, and always where we lack the H's energy. The layer is then taken to be complete, unless heat removes one of its molecules, or takes one over the top of a scission on a metal (other than a β hydrogen's), within a second, which may only thin it, and the precursor then has no rate. Nor has it where a form that wouldn't last crosses such a top, or loses one of two fragments other than H, sooner than it returns to the gas. Otherwise, where no form stays the surface is taken to be clean, though a few molecules may still break there, and where only another form does, whose layer wasn't calculated, the precursor has no rate. A layer is full by our own cut-off on what a further molecule gains, and a missing molecule's site is as it was before the inhibitor came. Further bonds, cross-links and reactions of a molecule's leftover ligands are left out, and only a few sorts of loss were searched. A form that has given off a by-product is assumed not to return, though on a hydroxylated oxide it might, by taking a neighbouring OH's proton.", "the_inhibitor's_fate": {"oxidised Cu": {"r²SCAN+rVV10": ["stays", "stays", "stays"], "rev-vdW-DF2": ["stays", "stays", "stays"], "optB88-vdW": ["stays", "stays", "stays"], "HSE06-D3(BJ)": ["stays", "stays", "stays"]}, "SiOCH": {"r²SCAN+rVV10": ["doesn't stay by the paths that were found", "doesn't stay by the paths that were found", "doesn't stay"], "rev-vdW-DF2": ["doesn't stay by the paths that were found", "doesn't stay by the paths that were found", "doesn't stay"], "optB88-vdW": ["doesn't stay by the paths that were found", "doesn't stay by the paths that were found", "doesn't stay"], "HSE06-D3(BJ)": ["doesn't stay by the paths that were found", "doesn't stay by the paths that were found", "doesn't stay"], "ωB97M-V": ["doesn't stay by the paths that were found", "doesn't stay by the paths that were found", "doesn't stay"]}}, "log10_of_the_precursor's_uptake_on_oxidised Cu_over_that_on_SiOCH": {"without the inhibitor": {"r²SCAN+rVV10": ["9.0 to 12.9", 9.8, 7.6], "rev-vdW-DF2": ["6.9 to 9.8", 7.1, 5.4], "optB88-vdW": ["4.8 to 8.5", 6.1, 4.5], "HSE06-D3(BJ)": ["10.4 to 22.8", 10.2, 8.0], "spread": [14.3, 4.1, 3.5]}}, "at_250_C": {"the inhibitor": "By r²SCAN+rVV10, on oxidised Cu the inhibitor stays, and on SiOCH it doesn't stay by the paths that were found. ", "without the inhibitor": "By r²SCAN+rVV10, on oxidised Cu the precursor is taken up by reacting (Ru(EtCp)₂ → C₁₄H₁₇Ru* + H*, by C–H scission, and then H₂O leaves to the gas, taking the face's OH with it), at about 10^-5 s⁻¹. On oxidised Cu part of that reaction's way has no calculated top, so the rate may be too high. On SiOCH the precursor is taken up by reacting (O–H* + Ru(EtCp)₂ → O–Ru(EtCp)* + EtCpH), at under 10^-10 s⁻¹. On SiOCH part of that reaction's way has no calculated top, so the rate may be too high. Its calculated uptake is at least tenfold faster on oxidised Cu by all 4 methods. It's under 10^-4 s⁻¹ on both by all 4 methods."}}}